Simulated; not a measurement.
{"property": "core-level binding energies and their shifts (XPS)", "surface": "bare Ta(110)", "species": "SiHCl3 (trichlorosilane), after a reaction on the surface. It is split into ClSi (bonded to the surface's Ta), H (bonded to the surface's Ta) and 2 × Cl (bonded to the surface's Ta). Within the adsorbate 1 Si–H and 2 Si–Cl bonds opened.", "structure_from": "r²SCAN+rVV10 in our DFT code relaxed it, after a search with a learned potential. That search was for the whole adsorbate and met this product on the way, so other products may lie lower, and the barrier to it wasn't calculated. In that functional it lies at -6.69 eV from the clean slab and the free adsorbate.", "series": ["Core levels of the products of the adsorption of the chlorosilanes on bare Ta(110), changing the number of Cl", "Core levels of the products of the adsorption of SiHCl3 on the close-packed faces of bare metals, changing the metal"], "slab": "The slab was cut from the bulk crystal, with 4 atomic layers. The lowest 2 are held at the bulk's places. Here its cell has 64 Ta, Si, H and 3 Cl in all, on 1.23 nm², which makes 0.81 of the added species per nm².", "definition": "A binding energy is the energy that takes one electron out of that atom's core shell, with the other electrons relaxed and the nuclei held, as in the main line of an X-ray photoelectron spectrum (XPS). It counts from the Fermi level. For a shift from a gas, the clean face's work function is added. A shift is this line less the other, so that a positive one is a higher binding energy. Its initial-state part is the change in the depth of the shell's Kohn–Sham level without a hole, and its final-state part is the rest, which is negative where the hole is better screened. Satellites, multiplets and vibrations are left out.", "method": "Plane-wave PAW DFT in VASP 6.6.1, in r²SCAN, RPBE and PBEsol, all on that one structure, with a cutoff of 450 eV, real-space projectors, Gaussian smearing of 0.15 eV, a shifted 3×3 mesh, and the Coulomb kernel cut off across the vacuum. The PAW files are Ta_pv, Si_GW, H and Cl_GW. Each energy is the difference of two self-consistent total energies, with and without the hole (ΔSCF). The hole is spherical and has no spin, and the rest of the core is frozen. The runs have no spin. The electron goes to the Fermi level. Our own classical correction, for a charge and its mirror image with the calculated dipole, takes out the repulsion of the hole's periodic images. Charges are Bader's, from critic2, and count the hole's own. They're only a rough guide to a shift, since a hole makes its atom's basin swell, and the border between two atoms of one element moves easily. So a species' gain of Bader electrons overstates what the hole draws from the slab, most of all where its atom is bonded to the surface. A bond here is a distance within about 0.4 Å of the sum of two covalent radii. For H that is 0.3 Å, so a line's fragment may be named without an H that bridges to the surface.", "scale": "The calculation gives only differences, so each functional is made to match one measured line of each element, which no shift depends on: Si 2p3/2 at 107.1 eV in SiH4 gas (our estimate from the 107.3 eV that Ozaki et al., 2016 give for Si 2p, which we take for the doublet's centre); Cl 2p3/2 at 207.39 eV in HCl gas (as given by Beach, 1985); Ta 4f7/2 at 21.6 eV from the Fermi level in tantalum (as given by the X-Ray Data Booklet).", "known_errors": "Our lab check was on faces of metals, clean and with atoms or small molecules. r²SCAN missed 19 measured shifts of the substrate's own top atoms by 0.07 eV on average, or 20% of their mean size (RPBE by 0.06 eV and PBEsol by 0.06 eV), and by 0.1 at most, and had the right sign in 15 of the 15 of 0.2 eV or more. It missed 34 binding energies by 0.20 eV on average, or 0.05% (RPBE by 0.26 eV and PBEsol by 0.27 eV), and by 0.7 at most. In a change of those from one species or surface to another it missed by 0.29 eV, or 23% of the changes' mean size. That met our own marks. It had no case like this one, with such a species on this sort of substrate, so these values' errors may be larger. On the molecules by which we chose the PAW files, r²SCAN's shifts differed on average from those of all-electron PySCF, whose whole core relaxes, by 0.18 eV for Si (7%; 6 molecules; 0.11 eV in the final-state part alone), 0.09 eV for Cl (3%; 7 molecules; 0.03 eV in the final-state part alone) and 0.19 eV for Ta (6%; 3 molecules; 0.07 eV in the final-state part alone). In tests on Al, Cu or Ru, a line moved by 0.02 eV on average and 0.07 at most with the holes twice as far apart, at the same coverage (6 holes, in PBEsol); by 0.01 eV on average and 0.02 at most with a finer k-mesh (6 holes, in PBEsol); by 0.04 eV on average and 0.14 at most with a cutoff of 600 eV and exact projectors (6 holes, in r²SCAN). At the top of a tall species the holes' distance moved one by 0.11 eV. No thicker slab of a metal was tested. No shift of a surface species from a free molecule was checked against measurements, and such a one also has the error of the face's vacuum level. The lines are for this coverage, and include the field of the species in the other cells. In three PBEsol tests outside metals, a quarter of the coverage moved a line by 0.14 to 0.37 eV, or 14 to 27% of the species' change to the vacuum level. A line also depends on its structure: bonds 0.02 Å shorter moved one molecule's Hf 4f by 0.22 eV.", "not_calculated": "The lines of 1 further sort of atom in or beside the species.", "substrate": {"about": "Its own lines are of a hole in a supercell of 64 atoms of the bulk crystal, at the slab's calculated lattice. The scales' crystals have lattices of their own, so even a pure metal's line can differ a little from the one that sets its scale.", "binding_energy_eV": {"Ta 4f7/2": {"r²SCAN": 21.57, "RPBE": 21.57, "PBEsol": 21.57}}, "clean_face's_work_function_eV": {"r²SCAN": 4.89, "RPBE": 4.66, "PBEsol": 4.88}, "work_function_with_the_species_in_r²SCAN_eV": 4.85}, "lines": [{"line": "Si 2p3/2", "atom": "Si1", "which_is": "Si in ClSi, bonded to Cl, and to 4 Ta of the surface", "atoms_like_it_with_itself": 1, "bond_lengths_ang": {"Cl": [2.07], "surface Ta": [2.48, 2.5, 2.81, 2.82]}, "height_over_the_clean_face's_outermost_heavy_atom_ang": 1.8, "binding_energy_eV": {"r²SCAN": 98.88, "RPBE": 98.98, "PBEsol": 99.12}, "shifts": [{"from": "free SiHCl3's Si bonded to H and 3 Cl", "eV": {"r²SCAN": -5.77, "RPBE": -5.68, "PBEsol": -5.38}, "initial-state_part_in_r²SCAN_eV": -2.11, "final-state_part_in_r²SCAN_eV": -3.66}], "in_r²SCAN": {"bader_charge_without_and_with_the_hole_e": [0.06, -0.44], "species'_gain_of_bader_electrons_with_the_hole": 1.27, "correction_for_the_hole's_images_already_included_eV": 0.0}}, {"line": "Cl 2p3/2", "atom": "Cl2", "which_is": "Cl, bonded to 3 Ta of the surface", "atoms_like_it_with_itself": 2, "bond_lengths_ang": {"surface Ta": [2.52, 2.54, 2.64]}, "height_over_the_clean_face's_outermost_heavy_atom_ang": 1.9, "binding_energy_eV": {"r²SCAN": 199.63, "RPBE": 199.66, "PBEsol": 199.68}, "shifts": [{"from": "free SiHCl3's Cl bonded to Si", "eV": {"r²SCAN": -2.08, "RPBE": -2.19, "PBEsol": -2.02}, "initial-state_part_in_r²SCAN_eV": 1.13, "final-state_part_in_r²SCAN_eV": -3.21}], "in_r²SCAN": {"bader_charge_without_and_with_the_hole_e": [-0.7, -0.15], "species'_gain_of_bader_electrons_with_the_hole": 0.52, "range_of_the_like_atoms'_initial-state_shifts_from_this_one_eV": [0.0, 0.09], "correction_for_the_hole's_images_already_included_eV": 0.0}}, {"line": "Cl 2p3/2", "atom": "Cl3", "which_is": "Cl in ClSi, bonded to Si", "atoms_like_it_with_itself": 1, "bond_lengths_ang": {"Si": [2.07]}, "height_over_the_clean_face's_outermost_heavy_atom_ang": 3.9, "binding_energy_eV": {"r²SCAN": 198.77, "RPBE": 198.82, "PBEsol": 198.81}, "shifts": [{"from": "free SiHCl3's Cl bonded to Si", "eV": {"r²SCAN": -2.94, "RPBE": -3.03, "PBEsol": -2.9}, "initial-state_part_in_r²SCAN_eV": -0.38, "final-state_part_in_r²SCAN_eV": -2.56}], "in_r²SCAN": {"bader_charge_without_and_with_the_hole_e": [-0.76, -0.08], "species'_gain_of_bader_electrons_with_the_hole": 0.83, "correction_for_the_hole's_images_already_included_eV": -0.06}}, {"line": "Ta 4f7/2", "atom": "Ta4", "which_is": "surface Ta bonded to 10 Ta, and to Si and Cl of the species", "atoms_like_it_with_itself": 1, "bond_lengths_ang": {"Ta": "2.79 to 3.56", "species Si": [2.5], "species Cl": [2.54]}, "height_over_the_clean_face's_outermost_heavy_atom_ang": 0.1, "binding_energy_eV": {"r²SCAN": 21.92, "RPBE": 21.89, "PBEsol": 21.88}, "shifts": [{"from": "the substrate's own line", "eV": {"r²SCAN": 0.35, "RPBE": 0.32, "PBEsol": 0.32}, "initial-state_part_in_r²SCAN_eV": 0.34, "final-state_part_in_r²SCAN_eV": 0.01}], "in_r²SCAN": {"bader_charge_without_and_with_the_hole_e": [0.24, -0.51], "correction_for_the_hole's_images_already_included_eV": 0.0}}, {"line": "Ta 4f7/2", "atom": "Ta5", "which_is": "surface Ta bonded to 10 Ta, and to Cl and Si of the species", "atoms_like_it_with_itself": 1, "bond_lengths_ang": {"Ta": "2.81 to 3.39", "species Cl": [2.6], "species Si": [2.82]}, "height_over_the_clean_face's_outermost_heavy_atom_ang": 0.1, "binding_energy_eV": {"r²SCAN": 22.25, "RPBE": 22.2, "PBEsol": 22.2}, "shifts": [{"from": "the substrate's own line", "eV": {"r²SCAN": 0.68, "RPBE": 0.64, "PBEsol": 0.64}, "initial-state_part_in_r²SCAN_eV": 0.78, "final-state_part_in_r²SCAN_eV": -0.1}], "in_r²SCAN": {"bader_charge_without_and_with_the_hole_e": [0.36, -0.36], "correction_for_the_hole's_images_already_included_eV": 0.0}}, {"line": "Ta 4f7/2", "atom": "Ta6", "which_is": "surface Ta bonded to H and 10 Ta", "atoms_like_it_with_itself": 2, "bond_lengths_ang": {"H": [2.03], "Ta": "2.76 to 3.30"}, "height_over_the_clean_face's_outermost_heavy_atom_ang": 0.0, "binding_energy_eV": {"r²SCAN": 21.88, "RPBE": 21.86, "PBEsol": 21.87}, "shifts": [{"from": "the substrate's own line", "eV": {"r²SCAN": 0.31, "RPBE": 0.3, "PBEsol": 0.3}, "initial-state_part_in_r²SCAN_eV": 0.41, "final-state_part_in_r²SCAN_eV": -0.1}], "in_r²SCAN": {"bader_charge_without_and_with_the_hole_e": [0.09, -0.6], "range_of_the_like_atoms'_initial-state_shifts_from_this_one_eV": [0.0, 0.17], "correction_for_the_hole's_images_already_included_eV": 0.0}}, {"line": "Ta 4f7/2", "atom": "Ta7", "which_is": "surface Ta bonded to H and 10 Ta, and to Si of the species", "atoms_like_it_with_itself": 1, "bond_lengths_ang": {"H": [2.0], "Ta": "2.74 to 3.56", "species Si": [2.48]}, "height_over_the_clean_face's_outermost_heavy_atom_ang": 0.0, "binding_energy_eV": {"r²SCAN": 21.82, "RPBE": 21.79, "PBEsol": 21.78}, "shifts": [{"from": "the substrate's own line", "eV": {"r²SCAN": 0.25, "RPBE": 0.22, "PBEsol": 0.21}, "initial-state_part_in_r²SCAN_eV": 0.23, "final-state_part_in_r²SCAN_eV": 0.02}], "in_r²SCAN": {"bader_charge_without_and_with_the_hole_e": [0.24, -0.52], "correction_for_the_hole's_images_already_included_eV": 0.0}}, {"line": "Ta 4f7/2", "atom": "Ta8", "which_is": "surface Ta bonded to 10 Ta, and to Cl of the species", "atoms_like_it_with_itself": 4, "bond_lengths_ang": {"Ta": "2.75 to 3.42", "species Cl": [2.56]}, "height_over_the_clean_face's_outermost_heavy_atom_ang": 0.1, "binding_energy_eV": {"r²SCAN": 22.05, "RPBE": 22.01, "PBEsol": 22.02}, "shifts": [{"from": "the substrate's own line", "eV": {"r²SCAN": 0.48, "RPBE": 0.45, "PBEsol": 0.45}, "initial-state_part_in_r²SCAN_eV": 0.57, "final-state_part_in_r²SCAN_eV": -0.09}], "in_r²SCAN": {"bader_charge_without_and_with_the_hole_e": [0.06, -0.61], "range_of_the_like_atoms'_initial-state_shifts_from_this_one_eV": [-0.05, 0.06], "correction_for_the_hole's_images_already_included_eV": 0.0}}], "agreement_of_the_functionals": {"shifts_whose_sign_they_agree_on": 8, "shifts_whose_sign_they_disagree_on": 0, "their_mean_span": "0.11 eV, or 7% of the shifts' mean size"}, "clean_face's_top_atoms'_binding_energies_in_r²SCAN_eV": ["Ta bonded to 10 Ta, 0.0 Å deep: 21.91", "Ta bonded to 14 Ta, 2.2 Å deep: 21.58"], "structure": {"about": "In Å, with z along the outward normal. The atoms with lines are numbered, and the rest of the species and the slab's nearest atoms follow.", "cell_ang": [[11.41, 0.0, 0.0], [-3.803, 10.757, 0.0], [0.0, 0.0, 21.0]], "atoms": ["Si1 0.00 0.00 0.00", "Cl2 -1.53 -3.22 0.08", "Cl3 0.00 -0.07 2.07", "Ta4 -0.99 -1.52 -1.72", "Ta5 1.82 -1.34 -1.68", "Ta6 3.87 1.24 -1.83", "Ta7 1.06 1.40 -1.76", "Ta8 4.81 -1.40 -1.73", "Cl 3.36 -2.48 0.08", "H 2.53 2.26 -0.71", "Ta -2.93 -4.26 -1.73", "Ta 2.82 -4.18 -1.74", "Ta 0.04 -4.22 -1.79", "Ta 1.92 2.60 -4.06", "Ta 7.56 -1.42 -1.81", "Ta 4.77 2.57 -4.07", "Ta 2.86 -0.11 -4.03", "Ta -1.90 -2.82 -4.01", "Ta 6.67 1.21 -1.77", "Ta 5.73 -0.11 -4.05", "Ta -1.86 1.21 -1.72", "Ta -0.05 3.98 -1.80", "Ta 3.81 -2.79 -3.99", "Ta 0.97 -2.79 -4.00", "Ta 0.01 -0.10 -4.04", "Ta 2.89 3.96 -1.76", "Ta 5.73 -4.16 -1.82", "Ta -0.95 2.58 -4.03", "Ta 5.74 3.90 -1.86", "Ta -2.84 -0.11 -4.03", "Ta 6.66 -2.80 -4.03"]}, "run_times": ["the ground state of a slab in VASP, in PBEsol and then RPBE and then r²SCAN (69 atoms): 2,135 s on 16 vCPUs (AMD EPYC).", "a core hole of a slab in VASP, in PBEsol and then RPBE and then r²SCAN, 8 runs (69 atoms): 1,767 to 3,185 s each on 16 vCPUs (AMD EPYC, Intel Xeon)."]}